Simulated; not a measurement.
{"step": "HCO* → CO* + H*", "face": "Mo(321)", "about": "Part of a network of reactions for the thermal atomic layer deposition of Mo on itself. The slab was cut from the crystal at rev-vdW-DF2's lattice (a = 3.149 Å), and is 8.2 Å thick, with its lowest 45% of atoms held. It has narrow (110) terraces, between close-packed steps. In rev-vdW-DF2's tests of this slab with Cl, CO and an adatom, a finer k-mesh than the energies' moved an energy of adsorption by up to 0.02 eV (0.9%), a wider cell (where the site was the same) by 0.010 eV (0.5%), and more held layers by 0.007 eV (0.4%), where the percentages are of those energies' mean size.", "method": "Plane-wave PAW DFT in our DFT code. rev-vdW-DF2 made the structures and vibrations, from starts that learned potentials proposed, and r²SCAN+rVV10, optB88-vdW and RPBE are single points on those structures. optB88-vdW is close kin to rev-vdW-DF2, so their agreement shows little, and RPBE has no dispersion, so it binds large fragments too weakly. A star marks what is adsorbed. Each fragment is alone in its cell on a clean face, where a film that grows is crowded and rough. Energies are electronic, with no zero-point energy unless they say so. The slab is Mo66, with its lowest 30 atoms held, in a cell of 1.11 nm² by 25 Å, with a dipole correction. Its k-mesh is 2×2 shifted for structures and 3×3 for energies, which are extrapolated from a Gaussian smearing of 0.2 eV. Each energy had a search for lower electronic states. rev-vdW-DF2's also tested for a magnet, and the other methods have spin only where it found one. Wavenumbers are with the slab held still, so by the reduced mass the stretch of a bond to one of its atoms is too low, by up to about half where that atom is much the lighter. Reactants and products are each at their lowest found, and apart, from runs that aren't among those timed here. Atoms count as bonded within 1.22 times the sum of their covalent radii plus 0.1 Å, and hollows of different stacking aren't told apart.", "search": "The learned potential PET-MAD began 18 scans and 40 guesses with the bonds half made, and refined the lowest, which it also tried at 24 other places. Another learned potential climbed from 32 copies of the lowest tops. DFT tried 4 of the lowest paths, and a lower one may exist. Moves between sites and conformers are taken to be faster than the step. One calculator jumped between all these structures, which is the likely cause of any warning on its trajectory's energy.", "known_errors": ["Against 15 barriers of small molecules on Ru, Rh, Ir and NiAl, derived from measurements (three are those of functionals that match molecular beams, one of them RPBE), the mean absolute error was 0.41 eV (46% of the mean size) in rev-vdW-DF2, 0.50 (55%) in r²SCAN+rVV10, 0.35 (39%) in optB88-vdW and 0.16 (18%) in RPBE. On average rev-vdW-DF2 put the 7 from the gas 0.56 eV (77%) too low, the 5 splittings on the surface 0.29 eV (31%) too low and the 3 recombinations 0.28 eV (22%) too high. In rev-vdW-DF2, 29 differences between them of over 0.2 eV (0.87 on average) were 58% off, and 86% had the right sign. So rev-vdW-DF2 missed our pass mark (0.2 eV and 25%, with differences under 50% off and 85% right in sign). RPBE met it. Trends between faces are barely tested. No measured case had a halogen, a precursor or a large ligand, or was on Mo or a silicide.", "A random 162 steps were searched again on PET-MAD alone, about three times as hard and from another seed. In rev-vdW-DF2 its top was over 0.1 eV lower (about 14% of a typical barrier) in 24, and that much higher in 11. Only 10 of the lower ones were converged saddles that lead to the products, and those were at most 0.5 eV lower.", "As a test of the program alone, VASP made r²SCAN+rVV10 single points on the same structures for 1099 steps of smaller fragments without spin. Its barriers differed from our DFT code's by a mean 0.004 eV (0.6% of their mean size), and by at most 0.03."], "outcome": "The top is a saddle that was converged on DFT's forces, with a negative curvature along its mode. DFT relaxations from its two sides gave the structures before and after it. Those could stop at 0.05 eV/Å, so either may be a shelf and no true minimum.", "top_above_the_reactants_eV": {"rev-vdW-DF2": 0.56, "r²SCAN+rVV10": 0.59, "optB88-vdW": 0.64, "RPBE": 0.64, "range": "0.08 eV, 13% of their mean size (0.08 eV without RPBE)"}, "reaction_energy_eV": {"rev-vdW-DF2": -0.43, "r²SCAN+rVV10": -0.46, "optB88-vdW": -0.4, "RPBE": -0.45, "range": "0.06 eV, 14% of their mean size (0.06 eV without RPBE)", "signs": "agree"}, "rates": {"about": "By transition-state theory, at kT/h over the highest in free energy of the top and the two sides, with no tunnelling, diffusion or count of equivalent paths. Where two fragments meet, a constant is per site, and is to be multiplied by both coverages. The adsorbate's atoms vibrate harmonically on a rigid slab, with imaginary modes and those under 50 cm⁻¹ raised to that, which understates the entropy of what is loosely bound.", "°C": [200, 300, 400], "forward": {"rev-vdW-DF2_zero_point_change_to_the_top_eV": -0.17, "rev-vdW-DF2_prefactor_over_the_top_at_300_°C_per_s": "2.0e+13", "log10_rate_constant_per_s": {"rev-vdW-DF2": [9.0, 9.8, 10.4], "r²SCAN+rVV10": [8.7, 9.6, 10.2], "optB88-vdW": [8.2, 9.1, 9.8], "RPBE": [8.1, 9.1, 9.8], "range": [0.9, 0.7, 0.6], "range_without_RPBE": [0.8, 0.7, 0.6]}}, "backward": {"rev-vdW-DF2_zero_point_change_to_the_top_eV": -0.05, "rev-vdW-DF2_prefactor_over_the_top_at_300_°C_per_s": "6.0e+12", "log10_rate_constant_per_s": {"rev-vdW-DF2": [2.7, 4.5, 5.8], "r²SCAN+rVV10": [2.1, 4.0, 5.3], "optB88-vdW": [2.2, 4.1, 5.4], "RPBE": [1.6, 3.6, 5.0], "range": [1.1, 0.9, 0.8], "range_without_RPBE": [0.6, 0.5, 0.5]}}}, "in_rev-vdW-DF2": {"apart": {"HCO*": "C to 3 Mo; O to 2 Mo", "CO*": "C to 4 Mo; O to 1 Mo", "H*": "H to 2 Mo"}, "along_the_path": {"before": {"eV_against_the_top_on_the_structures_mesh": -0.3, "parting_C1–H2_Å": 1.15, "bonded": "C to 4 Mo; H to 1 Mo; O to 2 Mo"}, "top": {"eV_against_the_top_on_the_structures_mesh": 0.0, "parting_C1–H2_Å": 1.51, "bonded": "C to 4 Mo; H to 1 Mo; O to 2 Mo"}, "after": {"eV_against_the_top_on_the_structures_mesh": -0.75, "parting_C1–H2_Å": 2.72, "bonded": "C to 4 Mo; H to 3 Mo; O to 1 Mo"}}, "at_the_top": {"bonds_to_the_slab_Å": {"C1–Mo(s)": [2.15, 2.15, 2.47, 2.48], "H2–Mo(s)": [1.84], "O3–Mo(s)": [2.15, 2.49]}, "own_bonds_Å": {"C1–O3": 1.35}, "bader_charge_e": -1.33, "bader_charges_e": {"C1": -0.08, "H2": -0.16, "O3": -1.09}, "work_function_eV": {"clean": 4.45, "with_it": 4.54}, "d_band_centre_of_the_bonded_atoms_when_clean_eV": -0.19, "largest_move_of_a_slab_atom_Å": 0.18, "wavenumbers_cm-1": "812i 157 215 255 362 416 512 1041 1582", "structure_Å": "C1 0.00 0.00 0.23; H2 0.75 1.14 0.86; O3 -0.82 -0.47 1.19; Mo(s) 0.97 -1.54 -1.44; Mo(s) -1.10 0.37 -1.58; Mo(s) 1.78 0.84 -0.63; Mo(s) -0.99 -2.26 0.02; Mo(s) -3.04 -0.40 0.07"}}, "run_times": ["a search for a fragment's poses with the learned potential PET-MAD (69 atoms): 143 s on 16 vCPUs (Intel Xeon).", "a search for a step's saddles with the learned potential PET-MAD (69 atoms): 284 s on 16 vCPUs (AMD EPYC).", "rev-vdW-DF2 search for a saddle and its ends in our DFT code, with the learned potential PET-MAD choosing the steps, 2 runs (69 atoms): 672 to 953 s each on 16 vCPUs (AMD EPYC, Intel Xeon).", "rev-vdW-DF2 relaxation of a slab in our DFT code (66 atoms): 29 s on 16 vCPUs (AMD EPYC).", "rev-vdW-DF2 single point on a slab in our DFT code, with a search for lower electronic states, 3 runs (66 to 69 atoms): 16 to 337 s each on 16 vCPUs (AMD EPYC).", "r²SCAN+rVV10 single point on a slab in our DFT code, with a search for lower electronic states, 2 runs (66 to 69 atoms): 117 to 143 s each on 16 vCPUs (AMD EPYC).", "optB88-vdW single point on a slab in our DFT code, with a search for lower electronic states, 2 runs (66 to 69 atoms): 36 to 63 s each on 16 vCPUs (AMD EPYC).", "RPBE single point on a slab in our DFT code, with a search for lower electronic states, 2 runs (66 to 69 atoms): 34 to 76 s each on 16 vCPUs (AMD EPYC).", "searches for saddles and their ends with a learned potential, and not DFT (69 atoms): 24 s on one shared H100.", "rev-vdW-DF2 force constants of an adsorbate by finite differences in our DFT code (69 atoms): 232 s on 16 vCPUs (AMD EPYC)."]}